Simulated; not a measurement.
{"formula": "YbTe", "space_group": "Fm-3m", "property": "the elastic constants, and the bulk, shear and Young's moduli", "method": {"name": "small strains, starting from the crystal as relaxed in vdW-DF2", "program": "VASP 6.6.1", "run_in": "vdW-DF2", "as_run": ["VASP strained the relaxed crystal, in vdW-DF2."], "in_general": "The cell is strained slightly along each independent direction, its atoms are relaxed, and the elastic constants are read from the stresses, in the ground state's own method and magnetic order. The moduli are Hill's means for a dense polycrystal at 0 K. They say how a perfect crystal gives at first, and nothing of when it yields or breaks. Our DFT code, VASP or ABINIT gives the forces and stresses, and our own scripts fit the constants to them. Outside our DFT code they also relax the atoms, and they correct VASP's stress for its cutoff."}, "notes": ["VASP strained the relaxed crystal, in vdW-DF2."], "structure": {"cell": {"a": 6.505}, "sites": [["Yb", "4a", 0, 0, 0], ["Te", "4b", 0.5, 0.5, 0.5]], "relaxed_in": "vdW-DF2", "starting_structure": "a measured one from the Crystallography Open Database"}, "values": {"bulk_modulus_in_GPa": 35, "shear_modulus_in_GPa": 25, "Young's_modulus_in_GPa": 60}, "notes_on_the_results": {"notes": ["Elastic constants in GPa (atoms relaxed under strains of about 2%): C₁₁ = 83.0, C₁₂ = 10.7, C₄₄ = 18.8.", "A polycrystal, by Hill's mean: bulk modulus 34.8 GPa, shear modulus 24.5 GPa, Young's modulus 59.6 GPa, Poisson's ratio 0.21."]}, "run_times": {"this_calculation": ["The learned potential PET-OMat, finite-difference Hessian to precondition DFT's relaxation, 2 runs (2 atoms): 1 s each on 4 vCPUs (AMD EPYC).", "VASP, vdW-DF2 relaxation in a fixed cell for the elastic constants, 2 runs (2 atoms, 18×18×18 k-mesh, 1 step): 3.1 to 3.3 min each on 16 vCPUs (AMD EPYC).", "Together these used 1.7 vCPU-hours."]}}